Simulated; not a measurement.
{"formula": "La2Sc2Si2N", "space_group": "I4/mmm", "property": "electric field gradients and quadrupole couplings", "method": {"name": "r²SCAN", "program": "dft", "known_error": "In our tests on 74 crystals, none a known magnet or with a U, 83 quadrupole couplings lay typically 10% from the measured ones, but small ones can be far off, and in four salts with nearly degenerate d orbitals Fe's Mössbauer splittings were mostly 1.6 to 3 times too large."}, "notes": ["The gradients are for atoms at rest. Vzz is the tensor's principal value of largest size. A coupling is the size of eQVzz/h, for the isotope's tabulated quadrupole moment Q (Stone, IAEA, INDC(NDS)-0833, 2021).", "The gradients are those of the magnetic state, whose order, uneven filling of the orbitals or slight distortion can give a site a gradient or an asymmetry that the structure's symmetry forbids. Where it makes a site's atoms differ, the largest is given. An NQR line leaves out the hyperfine field of that order, which would split it."], "caution": "Some of these results are doubtful; see the notes after them.", "structure": {"cell": {"a": 4.375, "c": 16.041}, "sites": [["La", "4e", 0, 0, 0.168], ["Sc", "4c", 0, 0.5, 0], ["Si", "4e", 0, 0, 0.3773], ["N", "2a", 0, 0, 0]], "relaxed_in": "r²SCAN", "starting_structure": "a guess, made by putting other elements into another crystal's structure, and relaxing or resizing it with learned potentials"}, "values": {"sites": {"La": {"Vzz_1e21_V_per_m2": -0.87, "asymmetry": 0.0, "isotope": "139La", "quadrupole_coupling_size_MHz": 4.35, "highest_NQR_line_MHz": 0.931}, "Sc": {"Vzz_1e21_V_per_m2": -7.9, "asymmetry": 0.13, "Vzz_axis": "at right angles to c (towards a neighbouring N)", "isotope": "45Sc", "quadrupole_coupling_size_MHz": 42.0, "highest_NQR_line_MHz": 8.98}, "Si": {"Vzz_1e21_V_per_m2": -0.06, "asymmetry": 0.0}, "N": {"Vzz_1e21_V_per_m2": 1.78, "asymmetry": 0.0, "isotope": "14N", "quadrupole_coupling_size_MHz": 0.882, "highest_NQR_line_MHz": 0.661}}}, "ground_state": {"method": "r²SCAN", "program": "dft", "energy_above_hull_meV_per_atom": 0, "magnetic_order": "antiferromagnetic", "kind_of_order_is_decided_in_this_method": false}, "notes_on_the_results": {"notes": ["Among the atoms of Sc, Vzz lies along 2 different directions.", "At La, Si and N, a coarser mesh of k-points may change the gradient by up to a quarter, or by 0.04 × 10²¹ V/m² where it is small.", "The remaining notes are on the crystal's structure and ground state.", "The magnetic order is undecided, since the lowest states are too close to rank with confidence. Each spin is spread over several atoms or lies between them. The spin density's absolute value adds up to 0.95 μB per formula unit, and the moments within atomic spheres, without their signs, to 0.21. The state that counts as parallel spins has a net moment of 0.91 μB per formula unit. DFT often gives a metal weak moments that the real one lacks, so this one's may not be real."]}, "run_times": {"this_property": ["r²SCAN single point with electric field gradients, 2 runs (14 atoms, spin-polarised): 43 s (363 k-points) and 1.8 min (676 k-points) on 4 vCPUs (Intel Xeon)."]}}